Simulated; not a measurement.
{"formula": "La2Ti2O7", "space_group": "P2_1", "property": "point defect", "of": {"defect": "interstitial H"}, "method": {"name": "r²SCAN supercell at one k-point, searched from several starting structures in PBEsol, corrected for its size, and set against HSE06's band edges, with the energies of the states that are stable or nearly so from a larger supercell of 176 atoms", "program": "VASP 6.6.1, with our DFT code for the band edges and the permittivity, and pydefect 0.10.1 for the correction", "known_error": "Hydrogen's levels were 0.07 eV from measured ones on average in eight semiconductors, though in wide gaps it came out deep where a shallow state is also seen; formation energies were 0.5 eV off for Schottky and Frenkel pairs, nearly all in halides, and a like calculation of neutral oxygen vacancies was 0.8 eV off; those tests had no larger supercell."}, "notes": ["Charges from +1 to −1 were calculated, in a supercell of 88 atoms whose images lie 9.6 Å apart. There, at one mean-value k-point, away from Γ, VASP relaxed 47 defect structures with PBEsol, and then, with r²SCAN, the best at each charge that the defect held. A relaxation stops, often at its first step in the second functional, once it is predicted to gain under 4 meV more in the first or 8 meV in the second, and that gain is counted. One that runs out of steps may have up to 50 meV left. The size correction (after Kumagai and Oba) uses a static permittivity of 39 to 93 by axis.", "Only its likeliest places were calculated, so a lower one may have been missed. Only the nearest neighbours are listed, so longer bonds may be left out. In such a compound of Ti, HSE06's gap may be too wide as well as too narrow, and the levels' depths err with it. The edges' error also passes into the formation energies of charged states, and of those with a shallow or localised carrier.", "The remaining notes are on the crystal's structure and ground state.", "In a wide-gap oxide of Ti, V, Nb, Ta, Mo or W, the gap in r²SCAN is typically 0 to 15% below the measured edge of absorption, by our tests."], "caution": "Some of these results are doubtful; see the notes after them.", "values": {"host_band_gap_eV": 4.48, "stable_charges": [1, -1], "further_charges_may_be_stable": true, "transition_levels": [{"charges": "+1/-1", "above_valence_band_eV": 4.0, "below_conduction_band_eV": 0.48}], "formation_energy_with_fermi_level_at_valence_band_top_eV": {"+1": -2.22, "-1": 5.78}, "formation_energy_with_fermi_level_in_mid_gap_eV": 0.02, "growth_for_these_energies": {"favours_the_defect": "most", "chemical_potentials_from_elements_at_0_K_eV": {"H": -0.71}, "in_equilibrium_with": ["H₂ gas at 1000 K and 1 bar"]}}, "structure": {"cell": {"a": 7.784, "b": 5.564, "c": 13.078, "beta": 98.57}, "sites": [["La", "2a", 0.1474, 0, 0.0819], ["La", "2a", 0.2267, 0.5906, 0.4026], ["La", "2a", 0.2792, 0.0963, 0.6148], ["La", "2a", 0.3505, 0.5429, 0.8894], ["Ti", "2a", 0.0318, 0.5845, 0.6193], ["Ti", "2a", 0.0775, 0.0533, 0.8225], ["Ti", "2a", 0.4168, 0.5491, 0.1741], ["Ti", "2a", 0.4726, 0.0858, 0.379], ["O", "2a", 0.0334, 0.3308, 0.5178], ["O", "2a", 0.0297, 0.8959, 0.686], ["O", "2a", 0.0864, 0.7929, 0.9076], ["O", "2a", 0.1033, 0.3861, 0.7266], ["O", "2a", 0.1216, 0.2734, 0.9303], ["O", "2a", 0.1741, 0.6319, 0.1952], ["O", "2a", 0.2233, 0.0508, 0.3924], ["O", "2a", 0.2733, 0.6612, 0.5932], ["O", "2a", 0.3274, 0.0217, 0.8084], ["O", "2a", 0.3834, 0.2782, 0.1028], ["O", "2a", 0.4033, 0.7633, 0.0611], ["O", "2a", 0.4381, 0.4001, 0.3154], ["O", "2a", 0.476, 0.3302, 0.5197], ["O", "2a", 0.4897, 0.8919, 0.2704]], "relaxed_in": "r²SCAN", "starting_structure": "a measured one from the Crystallography Open Database"}, "ground_state": {"method": "r²SCAN", "program": "our DFT code", "energy_above_hull_meV_per_atom": 0, "magnetic_order": "none"}, "notes_on_the_results": {"notes": ["Aligned by the mean electrostatic potential, HSE06's valence-band top lies 0.69 eV below r²SCAN's, and its conduction-band bottom 0.50 eV above r²SCAN's, whose gap is 3.30 eV with the supercell's settings. Unless it is said below, a deep level stays put while those edges move, so its depth changes by that edge's shift.", "With r²SCAN, VASP also relaxed the states that are stable or nearly so in a larger supercell, of 176 atoms whose images lie 13.6 Å apart, and corrected them likewise. That changed their energies by 0.00 eV at +1, 0.00 eV at 0, −0.01 eV at 0 with the electron trapped and 0.00 eV at −1. The results include those changes, while the structures, the relaxation that follows a capture and any other state's energy are the first cell's. Counting from the valence-band top, the first cell alone gave (+1/−1) at 4.00 eV.", "The level (+1/−1) takes more than one electron at once, but there the charge 0 lies 0.05 eV higher with its electron self-trapped (and its self-interaction taken out), so near that a negative U isn't shown.", "At a charge of +1, it has 1 O at 1.01 Å. At a charge of −1, it has 1 Ti at 1.77 Å and 1 La at 2.23 Å.", "The following capture's numbers are only for information, and aren't settled, since one of its two states is never stable. At a charge of 0 the defect can capture a hole from the valence-band top, which frees 4.05 eV. The atoms then move, by 2.1 amu^½ Å in mass-weighted distance, and give 0.73 eV to phonons, so the emission peaks at 3.33 eV. Of that relaxation, 0.26 eV is the correction for the cell's size, mostly for the ions' polarisation beyond it. The motion and its forces are only those within the cell. By the forces that set off that motion, the phonons' mean energy is 85 meV, and so the Huang–Rhys factor is 8.5. That makes the band 0.59 eV wide at half its height in the cold, and 0.61 eV at 300 K. The two states' parabolas cross 3.8 eV up, which is the classical barrier to capture without light. Any error in HSE06's gap passes into these energies. This capture is at the level (+1/0), 4.05 eV above the valence-band top and 0.43 eV below the conduction-band bottom. That isn't among the levels above, since the state at a charge of 0 misses being stable by 0.05 eV where it comes nearest. In that state the electron traps itself. 74% of its orbital is on one Ti. The Ti's 6 bonds to O, of 1.77 to 2.27 Å, change by between −0.05 and +0.09 Å.", "With the Fermi level at the valence-band top, the formation energy is 1.83 eV at a charge of 0. By these runs that charge is never stable.", "H₂ is taken as no richer than at 1000 K and 1 bar, and all else is at 0 K. Steam and hydrogen's other gaseous compounds are counted only as solids at 0 K, so in a crystal that hydrogen reduces easily the true formation energy is higher. With the Fermi level less than 2.22 eV above the valence-band top its energy is below zero, so it would form until it had pushed the Fermi level back."]}, "run_times": {"this_property": ["Our DFT code, r²SCAN single point (44 atoms, 18 k-points): 28 s on 4 vCPUs (Intel Xeon 6975P-C).", "Our DFT code, HSE06 single point with band energies (44 atoms, 12 k-points, bands at 7 k-points): 14 min on 16 vCPUs (AMD EPYC).", "Our DFT code, r²SCAN single point with band energies (44 atoms, 36 k-points, bands at 4 k-points): 53 s on 4 vCPUs (AMD EPYC 9R45).", "Our DFT code, r²SCAN DFPT Γ-point phonons, permittivity and Born charges with their ground state (44 atoms, 18 k-points, further k-points of its own for the field's response): 3.8 min on 16 vCPUs (AMD EPYC).", "Our DFT code, r²SCAN DFPT Γ-point phonons with their ground state (44 atoms, 72 k-points): 27 min on 16 vCPUs (AMD EPYC).", "pydefect, finite-size charge corrections, 57 runs: 2 to 7 s each on 4 vCPUs, summing to 2.3 min.", "Its runs, timed or not, include those on the perfect crystal, and any on an element, but not those behind its hull of competing phases."]}}